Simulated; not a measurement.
{"fragment": "C2H5", "formula": "C2H5", "face": "Ni₂Al₃(10-11)", "about": "Part of a network of reactions for the thermal atomic layer deposition of Ni2Al3 on itself. The slab was cut from the crystal at rev-vdW-DF2's lattice (a = 4.023, c = 4.895 Å), and is 8.5 Å thick, with its lowest 56% of atoms held and Al outermost. In rev-vdW-DF2 it had the lowest surface energy of 27 endings of 9 low-index faces that aren't polar, each in its smallest cell, at chemical potentials midway between those of the film's equilibria with its two neighbouring solids. In rev-vdW-DF2's tests of this slab with Cl, CO and an adatom, a finer k-mesh than the energies' moved an energy of adsorption by up to 0.01 eV (0.9%), a wider cell (where the site was the same) by 0.01 eV (0.9%), and more held layers by 0.04 eV (2.9%), where the percentages are of those energies' mean size.", "method": "Plane-wave PAW DFT. rev-vdW-DF2 made the structures and vibrations, from starts that learned potentials proposed, and r²SCAN+rVV10, optB88-vdW and RPBE are single points on those structures. optB88-vdW is close kin to rev-vdW-DF2, so their agreement shows little, and RPBE has no dispersion, so it binds large fragments too weakly. A star marks what is adsorbed. Each fragment is alone in its cell on a clean face, where a film that grows is crowded and rough. Energies are electronic, with no zero-point energy unless they say so. The slab is Al60Ni30, with its lowest 50 atoms held, in a cell of 1.21 nm² by 25 Å, with a dipole correction. Its k-mesh is 2×2 shifted for structures and 3×3 for energies, which are extrapolated from a Gaussian smearing of 0.2 eV. Each energy had a search for lower electronic states. rev-vdW-DF2's also tested for a magnet, and the other methods have spin only where it found one. Free molecules and solids were relaxed in rev-vdW-DF2 too, in cells and meshes of their own, and each method has one cutoff for them and the slab. Atoms count as bonded within 1.22 times the sum of their covalent radii plus 0.1 Å, and hollows of different stacking aren't told apart. Wavenumbers are with the slab held still, so by the reduced mass the stretch of a bond to one of its atoms is too low, by up to about half where that atom is much the lighter.", "search": "The learned potential PET-MAD relaxed 40 starts, which were made by docking it at random sites. It then tried 16 changes to the lowest. Another learned potential relaxed 96 more starts. DFT relaxed 5 of the proposed structures.", "known_errors": ["Against 9 binding energies of H, O and small molecules on Ru, Rh and Ir, derived from measurements, the mean absolute error was 0.33 eV (29% of the mean size) in rev-vdW-DF2, 0.49 (43%) in r²SCAN+rVV10, 0.33 (29%) in optB88-vdW and 0.29 (25%) in RPBE. In rev-vdW-DF2, all of them were too strong. RPBE's error is mostly that of NH₃ and two alkanes, which it binds too weakly or not at all. In rev-vdW-DF2, 7 differences between them of over 0.2 eV (0.61 on average) were 25% off, and 100% had the right sign. So rev-vdW-DF2 missed our pass mark (0.2 eV and 25%, with differences under 50% off and 85% right in sign). Trends between faces are barely tested. No measured case had a halogen, a precursor or a large ligand, or was on Mo or a compound.", "A random 75 early fragments were searched again, about three times as hard and from another seed. In rev-vdW-DF2 that found a state over 0.1 eV lower (3% of a mean formation energy) in 6 of them, by at most 0.8 eV. The larger ones among them had had about 50 to 65 starts on PET-MAD, where later ones have 112."], "formation_energy_eV": {"reaction": "2 CH4(g) → C2H5* + 1.5 H2(g)", "rev-vdW-DF2": 0.47, "r²SCAN+rVV10": 0.55, "optB88-vdW": 0.4, "RPBE": 1.04, "range": "0.64 eV, 104% of their mean size (0.15 eV without RPBE)", "signs": "agree"}, "in_rev-vdW-DF2": {"bonded": "C to 1 Al", "bonds_to_the_slab_Å": {"C1–Al(s)": [2.02]}, "own_bonds_Å": {"C1–H2": 1.11, "C1–H3": 1.1, "C1–C4": 1.53, "C4–H5": 1.1, "C4–H6": 1.1, "C4–H7": 1.11}, "bader_charge_e": -0.75, "bader_charges_e": {"C1": -0.62, "H2": -0.04, "H3": -0.02, "C4": 0.02, "H5": -0.0, "H6": -0.03, "H7": -0.06}, "work_function_eV": {"clean": 3.87, "with_it": 3.88}, "largest_move_of_a_slab_atom_Å": 0.37, "poses_and_their_eV_above_it_on_the_structures_mesh": [["C to 1 Al", 0.0], ["C to 1 Al", 0.03]], "structure_Å": "C1 0.00 0.00 2.28; H2 -1.08 -0.10 2.51; H3 0.33 0.94 2.76; C4 0.77 -1.19 2.86; H5 0.62 -1.30 3.95; H6 1.85 -1.10 2.69; H7 0.44 -2.15 2.41; Al(s) 0.14 0.22 0.28"}, "run_times": ["a search for a fragment's poses with the learned potential PET-MAD (97 atoms): 343 s on 16 vCPUs (Intel Xeon).", "relaxations with a learned potential, and not DFT (97 atoms): 6 s on one shared H100.", "rev-vdW-DF2 relaxation of a slab, 6 runs (90 to 97 atoms): 31 to 410 s each on 16 vCPUs (AMD EPYC, Intel Xeon).", "rev-vdW-DF2 single point on a slab, with a search for lower electronic states, 3 runs (90 to 97 atoms): 43 to 650 s each on 16 vCPUs (Intel Xeon).", "r²SCAN+rVV10 single point on a slab, with a search for lower electronic states, 2 runs (90 to 97 atoms): 135 to 350 s each on 16 vCPUs (AMD EPYC, Intel Xeon).", "optB88-vdW single point on a slab, with a search for lower electronic states, 2 runs (90 to 97 atoms): 32 to 98 s each on 16 vCPUs (AMD EPYC, Intel Xeon).", "RPBE single point on a slab, with a search for lower electronic states, 2 runs (90 to 97 atoms): 42 to 51 s each on 16 vCPUs (AMD EPYC, Intel Xeon).", "rev-vdW-DF2 force constants of an adsorbate by finite differences in the DFT code, 2 runs (97 atoms): 238 to 421 s each on 16 vCPUs (AMD EPYC, Intel Xeon)."]}